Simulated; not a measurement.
{"formula": "TbBi2O4Br", "space_group": "P4/mmm", "property": "refractive index and optical absorption", "method": {"name": "r²SCAN by independent particles, moved to HSE06's gap, without excitons, local fields, phonons or spin–orbit coupling", "program": "our DFT code"}, "notes": ["If p, d or f levels of Bi form a band edge, spin–orbit coupling mixes them, which can brighten a weak or forbidden transition, though not one that parity forbids, and can shrink the spread between polarisations. The 4f electrons of Tb are held in the core, so every transition from or to them is missing, and the real crystal can absorb light below these onsets.", "The onsets share the error of HSE06's gap. In our tests on 56 compounds of Tl, Pb or Bi, HSE06 without spin–orbit coupling missed the measured gap by 0.5 eV on average, and was usually too wide.", "The remaining notes are on the crystal's structure and ground state.", "Tb is calculated as trivalent, with its 4f electrons held in the core, so their moment and levels are left out. Its PAW file is pslibrary's, regenerated with an added f projector that was set by agreement with VASP.", "Tb's filled 4f level can really lie above the anions' bands, and narrow the gap greatly.", "The gap in r²SCAN is typically 20 to 30% too narrow, by our tests.", "With spin–orbit coupling a gap in r²SCAN is usually too narrow, so it needn't be nearer the real one than the gap without.", "The ground state's values with spin–orbit coupling are our DFT code's without it, plus the changes that VASP finds in r²SCAN, since our DFT code can't add it with our PAW files that hold 4f electrons in the core."], "caution": "Some of these results are doubtful; see the notes after them.", "values": {"refractive_index_at_long_wavelengths": 2.27, "electronic_permittivity": 5.17, "refractive_index_at_589_nm": 2.37, "refractive_index_at_589_nm_by_polarisation": {"across c": 2.4, "along c": 2.3}, "birefringence_at_long_wavelengths": 0.098, "birefringence_at_589_nm": 0.102, "abbe_number": null, "onset_of_direct_absorption_at_1_per_μm_eV": 3.06, "onset_above_band_gap_eV": 0.79, "onset_of_direct_absorption_at_10_per_μm_eV": 4.29, "direct_absorption_at_589_nm_per_μm": 0, "efficiency_of_an_ideal_solar_cell_0.5_μm_thick_by_direct_absorption_percent": 3.3}, "structure": {"cell": {"a": 3.886, "c": 9.265}, "sites": [["Tb", "1a", 0, 0, 0], ["Bi", "2h", 0.5, 0.5, 0.2683], ["O", "4i", 0, 0.5, 0.1497], ["Br", "1b", 0, 0, 0.5]], "relaxed_in": "r²SCAN", "starting_structure": "a measured one from the Crystallography Open Database"}, "ground_state": {"method": "r²SCAN", "program": "our DFT code", "energy_above_hull_meV_per_atom": 0, "magnetic_order_without_4f_moments": "none"}, "notes_on_the_results": {"notes": ["Every transition is moved up by 0.61 eV, which makes the least direct gap 2.84 eV, as in HSE06. The band gap in HSE06 is 2.27 eV, and without phonons nothing is absorbed between the two.", "The transition across r²SCAN's least direct gap, at Γ, is weak: its Kane energy 2|p|²/m is 0.87 eV, as a mean over polarisations (0.00 across c and 2.6 along c). The first transition at that point whose mean Kane energy is 1 eV or more lies 0.70 eV higher.", "Some polarisation reaches 1 per μm at 2.87 eV, and at 3.52 eV all of them do, a spread of 0.65 eV. By axis, it is first reached at 3.52 eV across c and 2.87 eV along c.", "Up to 10 eV, the mean ε₂, smoothed, has a peak of 11 at 6.8 eV.", "The mean index rises by 0.0787 from 656 to 486 nm, for an Abbe number of 17.4, which doesn't count, since with phonons the crystal would absorb some of that light across its indirect gap.", "Sunlight (AM1.5G) offers 9.4 mA/cm² above the band gap of 2.27 eV, of which a film 500 nm thick on a mirror, with no reflection at its front, absorbs 1.8 by direct transitions. With only the radiative loss of a perfect absorber with that gap, a film's efficiency would be 3.3%. With so indirect a gap a real film also absorbs with a phonon's help, as silicon does, and could be far more efficient.", "Spin–orbit coupling, which is left out, narrows the least direct gap by an estimated 0.16 eV, and may move the onsets by as much.", "The remaining notes are on the crystal's structure and ground state.", "The ground state's band edges weren't searched for again with spin–orbit coupling, so its gap with that may be too wide."], "on_the_method": {"known_error": "We have no test with 4f electrons held in the core, and in our tests on 54 other crystals with direct gaps over 1.2 eV, it missed the refractive index measured below the gap by 3% on average."}}, "run_times": {"this_property": ["Our DFT code, HSE06 single point with band energies (8 atoms, 72 k-points, bands at 3 k-points): 35 s on 16 vCPUs (AMD EPYC).", "Our DFT code, r²SCAN single point with independent-particle optics, 2 runs (8 atoms, 147 k-points): 7 s (1 k-point for the optics, 18 empty bands) and 66 s (34 empty bands) on 4 vCPUs (AMD EPYC).", "Together these used 14 vCPU-minutes."]}}